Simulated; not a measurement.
{"formula": "GdFeO3", "space_group": "Pnma", "property": "the elastic constants, and the bulk, shear and Young's moduli", "method": {"name": "small strains, starting from the crystal as relaxed in r²SCAN", "program": "our DFT code", "run_in": "r²SCAN", "as_run": ["Our DFT code strained the relaxed crystal, in r²SCAN."], "in_general": "The cell is strained slightly along each independent direction, its atoms are relaxed, and the elastic constants are read from the stresses, in the ground state's own method and magnetic order. The moduli are Hill's means for a dense polycrystal at 0 K. They say how a perfect crystal gives at first, and nothing of when it yields or breaks. Our DFT code, VASP or ABINIT gives the forces and stresses, and our own scripts fit the constants to them. Outside our DFT code they also relax the atoms, and they correct VASP's stress for its cutoff."}, "notes": ["Our DFT code strained the relaxed crystal, in r²SCAN."], "values": {"bulk_modulus_in_GPa": 190, "shear_modulus_in_GPa": 85, "Young's_modulus_in_GPa": 221}, "structure": {"cell": {"a": 5.617, "b": 7.657, "c": 5.332}, "sites": [["Gd", "4c", 0.0651, 0.25, 0.4831], ["Fe", "4a", 0, 0, 0], ["O", "4c", 0.4665, 0.25, 0.6027], ["O", "8d", 0.1984, 0.5533, 0.6967]], "relaxed_in": "r²SCAN", "starting_structure": "a measured one from the Crystallography Open Database"}, "notes_on_the_results": {"notes": ["Elastic constants in GPa (atoms relaxed under strains of about 1%, x along a and y in the plane of a and b): C₁₁ = 289, C₁₂ = 145, C₁₃ = 145, C₂₂ = 284, C₂₃ = 132, C₃₃ = 296, C₄₄ = 90.2, C₅₅ = 76.2, C₆₆ = 114.", "A polycrystal, by Hill's mean: bulk modulus 190 GPa, shear modulus 84.7 GPa, Young's modulus 221 GPa, Poisson's ratio 0.31."]}, "run_times": {"this_calculation": ["Our DFT code, r²SCAN relaxation in a fixed cell for the elastic constants, 7 runs (20 atoms, 90 k-points, spin-polarised): from 78 s (4 steps) to 6.0 min (6 steps) on 16 vCPUs, summing to 27 min."]}}